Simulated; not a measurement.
{"formula": "CaLaPd5Sn2", "space_group": "P4/mmm", "property": "Mössbauer parameters", "of": {"nucleus": "119Sn"}, "method": {"name": "r²SCAN", "program": "dft", "known_error": "In our tests its isomer shifts missed 27 measured ones by 0.12 mm/s on average, and its splittings were typically a quarter off, and too large for tin(II)."}, "notes": ["The parameters are for atoms at rest. Velocities are for the γ ray of 23.87 keV. The splitting has the sign of eQVzz, for the excited level's tabulated quadrupole moment Q of −132 mb (Stone, IAEA, INDC(NDS)-0833, 2021).", "The isomer shift is against CaSnO₃ or SnO₂, from the density at the nucleus by a straight line that is fitted to the measured shifts of 27 sites. How well it ranks similar crystals hasn't been tested.", "Spin–orbit coupling is left out, which can move the gradients at and beside Sn. In our tests it moved some heavy elements' by next to nothing, and Bi's in Bi₂Se₃ by over half."], "structure": {"cell": {"a": 4.466, "c": 9.433}, "sites": [["Ca", "1a", 0, 0, 0], ["La", "1b", 0, 0, 0.5], ["Pd", "1d", 0.5, 0.5, 0.5], ["Pd", "4i", 0, 0.5, 0.2926], ["Sn", "2h", 0.5, 0.5, 0.1503]], "relaxed_in": "r²SCAN", "starting_structure": "a calculated one from the Alexandria database"}, "values": {"sites": {"Sn": {"isomer_shift_mm_per_s": 1.69, "quadrupole_splitting_mm_per_s": -0.69, "Vzz_1e21_V_per_m2": 8.36, "asymmetry": 0, "Vzz_axis": "along c (towards a neighbouring Sn)"}}}, "ground_state": {"method": "r²SCAN", "program": "dft", "energy_above_hull_meV_per_atom": 90, "magnetic_order": "none"}, "notes_on_the_results": {"notes": ["By Löwdin's projections, Sn's valence shell holds 1.34 s and 3.00 p electrons, of which the p orbital along the axis of Vzz holds 0.90 electrons, and the two across it 1.05 each on average. These counts move charge from anions to cations, so they compare only between sites with like neighbours, and to about 0.03 electron. In our tests an imbalance of under 0.2 electron followed the gradient poorly. In a few test crystals an s electron was worth about +3.6 mm/s of shift, and a p electron −0.4."]}, "run_times": {"this_property": ["r²SCAN single point with electric field gradients (9 atoms, 1,944 k-points): 17 s on 16 vCPUs (AMD EPYC).", "r²SCAN single point with electric field gradients (9 atoms, 980 k-points): 58 s on 4 vCPUs (Intel Xeon).", "r²SCAN single point (9 atoms, 486 k-points): 65 s on 4 vCPUs (Intel Xeon).", "Together these used 13 vCPU-minutes."]}}